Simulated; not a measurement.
{"formula": "Ca2As2Te", "space_group": "I4/mmm", "property": "orbital make-up of the electronic states", "method": {"name": "r²SCAN+rVV10, with Löwdin's projections of the states", "program": "our DFT code", "known_error": "In our tests on 61 crystals, our DFT code and VASP agreed within 0.05 eV on a centre and 1 point on a share nine times in ten, but another choice of orbitals often changes a share by 10 to 60% of itself, and typically moves a centre by 0.1 eV, or by 0.3 for an early metal's d and 0.7 for a metal's p."}, "notes": ["Our DFT code projects the states on free atoms' orbitals, made orthogonal by Löwdin's method, and our own script averages over energy, so counts and shares are approximate.", "A shell's centre is the mean energy of the middle 80% of its filled states, over all its element's atoms, and its marks are the means around their 10% and 90% points. Its count includes its share of the bonds, so a formally empty shell has one too.", "Energies are from the Fermi level, and states are counted down to −17 eV. A shell may have gaps between its marks, so its centre is a mean and needn't be a level. Weight in a distant band can pull a mark far out, and the centre too.", "Densities of states are of both spins, and are converged to about 5%, except beside narrow peaks and in dips. Those at the Fermi level are averaged over about 0.1 eV, so beside a steep edge they take in its tail.", "The rest of the states lies in shells that aren't named, such as most elements' outer s, or in no orbital, as between the atoms. Most metals' empty p shells aren't projected on, so their neighbours' counts and shares take in part of that weight.", "The empty d shell of Ca is projected on for the shares, and not for the counts.", "The d shell of Ca is wide enough to take in part of the neighbours' states, so its weight at the Fermi level can be too high.", "These states are calculated without spin–orbit coupling, which would split Te 5p."], "structure": {"cell": {"a": 3.936, "c": 16.334}, "sites": [["Ca", "4e", 0, 0, 0.3914], ["As", "4d", 0, 0.5, 0.25], ["Te", "2a", 0, 0, 0]], "relaxed_in": "r²SCAN+rVV10", "starting_structure": "a calculated one from the Alexandria database"}, "values": {"filled_shells": {"As 4s": {"electrons_per_atom": 1.8, "centre_eV": -10.53, "lower_mark_eV": -12.8, "upper_mark_eV": -5.6}, "As 4p": {"electrons_per_atom": 3.8, "centre_eV": -2.7, "lower_mark_eV": -6.7, "upper_mark_eV": -0.8}, "Te 5s": {"electrons_per_atom": 1.9, "centre_eV": -11.06, "lower_mark_eV": -11.5, "upper_mark_eV": -10.1}, "Te 5p": {"electrons_per_atom": 5.3, "centre_eV": -2.63, "lower_mark_eV": -4.1, "upper_mark_eV": -1.2}}, "states_at_the_fermi_level_per_eV_per_atom": 0.27, "mean_states_per_eV_per_atom_in_ranges_from_the_fermi_level": {"−1.5 to 0 eV": 0.41, "−0.3 to 0 eV": 0.19, "0 to 0.3 eV": 0.17, "0 to 1.5 eV": 0.16}, "shares_at_the_fermi_level_percent": {"As 4p": 63, "Ca 3d": 29, "As 4s": 5, "Te 5p": 1, "the rest": 2}, "states_at_the_fermi_level_per_eV_per_atom_of_its_element": {"Ca 3d": 0.2, "As 4s": 0.033, "As 4p": 0.43, "Te 5s": 0.0, "Te 5p": 0.016}}, "ground_state": {"method": "r²SCAN+rVV10", "program": "our DFT code", "energy_above_hull_meV_per_atom": 110, "magnetic_order": "none"}, "notes_on_the_results": {"notes": ["Within 1.5 eV of the Fermi level the density of states, per eV and atom and averaged over about 0.1 eV, is highest (0.71) at the lower end of that range. Within 1.5 eV of the Fermi level it is lowest (0.14) at +0.85 eV."]}, "run_times": {"this_property": ["Our DFT code, r²SCAN+rVV10 single point with density of states, 2 runs (5 atoms, 9×9×9 k-mesh, 17×17×17 k-mesh for the density of states): 20 to 27 s each on 16 vCPUs (Intel Xeon).", "Of these, the runs added for the analysis of the shells (methods run: r²SCAN+rVV10) used 7.2 vCPU-minutes.", "Of these, the runs added for the analysis of the Fermi level (methods run: r²SCAN+rVV10) used 5.3 vCPU-minutes.", "A calculation may also rest on runs that weren't added for it."]}}